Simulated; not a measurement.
{"formula": "SrCa3Co", "space_group": "P2_1/m", "property": "Bader charges", "method": {"name": "r²SCAN, with Bader's analysis of the density", "program": "our DFT code", "known_error": "In our tests on over 100 crystals, our DFT code's and VASP's mean charges of an element differed by 0.01 e in the median, and by about 0.3 e at most, in perchlorates, where our DFT code's match a calculation with all the electrons."}, "notes": ["A Bader charge is not an oxidation state: in a salt it's usually smaller, and in an alloy it also counts how the atoms share the space.", "Our own script averages the atoms' charges, and gives any maximum of the density on a bond between two like atoms of a non-metal or metalloid to those atoms.", "Electrons between the atoms, as in an electride, count as an atom's unless the density has a maximum there.", "The remaining notes are on the crystal's structure and ground state.", "r²SCAN puts the magnetic metals Cr, Fe and Co too low in energy beside many of their compounds, so one that has been made can seem unstable, most of all where that element is among its competing phases.", "r²SCAN can give a metal moments that are too large, or that the real one lacks, and can choose the wrong order."], "caution": "Some of these results are doubtful; see the notes after them.", "structure": {"cell": {"a": 10.043, "b": 4.088, "c": 10.139, "beta": 112.2}, "sites": [["Sr", "2e", 0.139, 0.25, 0.4112], ["Ca", "2e", 0.2362, 0.25, 0.8277], ["Ca", "2e", 0.5006, 0.25, 0.2644], ["Ca", "2e", 0.8316, 0.25, 0.9103], ["Co", "2e", 0.5415, 0.25, 0.9837]], "relaxed_in": "r²SCAN", "starting_structure": "a calculated one from the Alexandria database"}, "values": {"mean_charges_e": {"Sr": 0.43, "Ca": null, "Co": -1.82}, "mean_basin_volumes_Å3": {"Sr": 45.6, "Ca": 32.6, "Co": 39.5}, "electrons_outside_the_atoms_per_formula_unit": null}, "ground_state": {"method": "r²SCAN", "program": "our DFT code", "energy_above_hull_meV_per_atom": 103, "magnetic_order": "antiferromagnetic"}, "notes_on_the_results": {"notes": ["The density has maxima away from the nuclei, whose 0.49 electrons per formula unit belong to no atom.", "Some are so faint that a small change of the density could remove them. Ca has +0.62 e with them and about +0.46 without, so its charge is not settled.", "The basins leave out 5% of the cell, where the density is under 0.001 electrons per bohr³ or belongs to no atom."]}, "run_times": {"this_property": ["Our DFT code, r²SCAN single point with Bader charges, with its SCF unconverged (20 atoms, 120 k-points, spin-polarised): 11 min on 16 vCPUs (Intel Xeon).", "Our DFT code, r²SCAN single point with Bader charges (20 atoms, 120 k-points, spin-polarised): 28 min on 32 vCPUs (Intel Xeon).", "Together these used 18 vCPU-hours."]}}